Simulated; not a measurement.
{"material": "amorphous Al₀.₇Si₀.₃O₁.₆₅ on GaN", "family": "amorphous insulators on GaN and silicon carbide", "design": {"channel": "GaN", "host": "Al", "guest": "Si", "share": 0.3, "nitrogen": 0}, "what": "one periodic stack of amorphous Al₀.₇Si₀.₃O₁.₆₅ and GaN(0001), with two interfaces", "formula": "Al34Ga120H18N120O88Si14", "method": "Quenched from the melt with the learned potential PET-MAD, and partly relaxed in r²SCAN with the channel's inner planes held. The barriers use this stack's line-up, HSE06 edges for the channel, and dielectric-dependent PBE0 edges for the vibrating glass. The channel is two mirrored halves, whose backs are capped with hydrogen and face each other across a gap.", "check_against_measurements": {"summary": "Barriers for holes were compared with 18 photoemission values from three groups, mostly of simple oxides on GaN. A change of insulator within one group's values was 0.63 eV off, against 1.03 eV for predicting no change, but among the metal oxides alone it was hardly better than predicting no change. Barriers for electrons failed the same check (1.6 eV off, no better than no change), and oxynitrides, the interface's own dipole and the other properties are unchecked.", "properties": {"barrier for holes": {"bar": "missed, with an error in a change of 0.63 eV, where 0.5 was allowed and predicting no change gives 1.03", "least_change_taken_as_resolved": "0.65 eV"}}, "failed": {"barrier for electrons": "an error in a change of 1.63 eV, against a bar of 0.50 and 1.60 for predicting no change"}}, "known_limit": "Against 12 measured cases on GaN and SiC, ten of this method's conduction edges were within about 0.8 eV, as often high as low. MgO's was about 3 eV too low, and that of an oxide of Al and Ti 1.5 eV too high. So a change in the barrier for electrons between insulators was no better than predicting none.", "caveats": ["By our own rule, a cell is partly crystallised if its cations' strongest Bragg peak is over half a perfect crystal's. Glassy ones have 0.15 to 0.4 of it, and some lie between.", "The hybrid's gaps of these glasses can miss those of real films by about 2 eV either way. Silica's is 9.9 eV against a measured 8.9 (Afanas'ev and Stesmans, 2000), and MgO's barriers on GaN are 2.3 eV for holes and 0.1 for electrons, against a measured 1.2 and 2.8 (Supardan and colleagues, 2019)."], "against_photoemission": "This very pair wasn't compared. In the check's Al₂O₃ on GaN, the insulator's conduction edge over the channel's valence edge is 0.13 eV above the median of 3 series of measurements (whose values span 0.8 eV), and the barrier for holes is within 0.1 eV of the median of 2 series of measurements (whose values span 0.8 eV). This design may miss by another amount.", "quench_ps": 14.1, "partly_crystallised": false, "strongest_bragg_peak_of_the_cations": 0.274, "barriers_ev": {"electrons": 3.105, "holes": 1.607}, "r2scan_gap_at_one_k_point_ev": 2.028, "largest_force_left_ev_angstrom": 0.063, "structure_from_learned_potential": {"lattice_angstrom": [[9.567, 5.524, 0.0], [-9.567, 5.524, 0.0], [0.0, 0.0, 47.465]], "sites_fractional": [["Ga", 0.0062, 0.5131, 0.5912], ["Ga", 0.1738, 0.8347, 0.5862], ["Ga", 0.9984, 0.0036, 0.593], ["Ga", 0.1784, 0.3552, 0.5889], ["Ga", 0.3498, 0.6631, 0.5926], ["Ga", 0.3386, 0.1709, 0.5922], ["Ga", 0.5096, 0.5079, 0.5929], ["Ga", 0.6605, 0.8302, 0.5891], ["Ga", 0.4937, 0.9976, 0.59], ["Ga", 0.6752, 0.3396, 0.5931], ["Ga", 0.8366, 0.6719, 0.5874], ["Ga", 0.8348, 0.1698, 0.5902], ["N", 0.1805, 0.6709, 0.578], ["N", 0.3315, 0.0075, 0.5759], ["N", 0.1706, 0.1764, 0.5806], ["N", 0.3504, 0.5046, 0.5748], ["N", 0.4975, 0.837, 0.5761], ["N", 0.5061, 0.3368, 0.5796], ["N", 0.6713, 0.6683, 0.5753], ["N", 0.8309, 0.0005, 0.5777], ["N", 0.6639, 0.1678, 0.5789], ["N", 0.8358, 0.5022, 0.5762], ["N", 0.0072, 0.8392, 0.5777], ["N", 0.0035, 0.342, 0.5781], ["Ga", 0.1689, 0.6661, 0.5363], ["Ga", 0.334, 0.002, 0.5352], ["Ga", 0.1676, 0.1677, 0.5375], ["Ga", 0.3366, 0.5015, 0.5352], ["Ga", 0.499, 0.8331, 0.5359], ["Ga", 0.5015, 0.3348, 0.5375], ["Ga", 0.6658, 0.6658, 0.5354], ["Ga", 0.8326, 0.9995, 0.5365], ["Ga", 0.6659, 0.1673, 0.537], ["Ga", 0.8329, 0.4992, 0.5359], ["Ga", 0.0003, 0.8343, 0.5359], ["Ga", 0.0002, 0.3347, 0.5364], ["N", 0.0, 0.5, 0.5229], ["N", 0.1667, 0.8333, 0.5229], ["N", 0.0, 0.0, 0.5229], ["N", 0.1667, 0.3333, 0.5229], ["N", 0.3333, 0.6667, 0.5229], ["N", 0.3333, 0.1667, 0.5229], ["N", 0.5, 0.5, 0.5229], ["N", 0.6667, 0.8333, 0.5229], ["N", 0.5, 0.0, 0.5229], ["N", 0.6667, 0.3333, 0.5229], ["N", 0.8333, 0.6667, 0.5229], ["N", 0.8333, 0.1667, 0.5229], ["Ga", 0.0, 0.5, 0.4817], ["Ga", 0.1667, 0.8333, 0.4817], ["Ga", 0.0, 0.0, 0.4817], ["Ga", 0.1667, 0.3333, 0.4817], ["Ga", 0.3333, 0.6667, 0.4817], ["Ga", 0.3333, 0.1667, 0.4817], ["Ga", 0.5, 0.5, 0.4817], ["Ga", 0.6667, 0.8333, 0.4817], ["Ga", 0.5, 0.0, 0.4817], ["Ga", 0.6667, 0.3333, 0.4817], ["Ga", 0.8333, 0.6667, 0.4817], ["Ga", 0.8333, 0.1667, 0.4817], ["N", 0.1667, 0.6667, 0.4682], ["N", 0.3333, 1.0, 0.4682], ["N", 0.1667, 0.1667, 0.4682], ["N", 0.3333, 0.5, 0.4682], ["N", 0.5, 0.8333, 0.4682], ["N", 0.5, 0.3333, 0.4682], ["N", 0.6667, 0.6667, 0.4682], ["N", 0.8333, 1.0, 0.4682], ["N", 0.6667, 0.1667, 0.4682], ["N", 0.8333, 0.5, 0.4682], ["N", 0.0, 0.8333, 0.4682], ["N", 1.0, 0.3333, 0.4682], ["Ga", 0.1667, 0.6667, 0.427], ["Ga", 0.3333, 1.0, 0.427], ["Ga", 0.1667, 0.1667, 0.427], ["Ga", 0.3333, 0.5, 0.427], ["Ga", 0.5, 0.8333, 0.427], ["Ga", 0.5, 0.3333, 0.427], ["Ga", 0.6667, 0.6667, 0.427], ["Ga", 0.8333, 1.0, 0.427], ["Ga", 0.6667, 0.1667, 0.427], ["Ga", 0.8333, 0.5, 0.427], ["Ga", 0.0, 0.8333, 0.427], ["Ga", 1.0, 0.3333, 0.427], ["N", 0.0, 0.5, 0.4135], ["N", 0.1667, 0.8333, 0.4135], ["N", 0.0, 0.0, 0.4135], ["N", 0.1667, 0.3333, 0.4135], ["N", 0.3333, 0.6667, 0.4135], ["N", 0.3333, 0.1667, 0.4135], ["N", 0.5, 0.5, 0.4135], ["N", 0.6667, 0.8333, 0.4135], ["N", 0.5, 0.0, 0.4135], ["N", 0.6667, 0.3333, 0.4135], ["N", 0.8333, 0.6667, 0.4135], ["N", 0.8333, 0.1667, 0.4135], ["Ga", 0.0, 0.5, 0.3723], ["Ga", 0.1667, 0.8333, 0.3723], ["Ga", 0.0, 0.0, 0.3723], ["Ga", 0.1667, 0.3333, 0.3723], ["Ga", 0.3333, 0.6667, 0.3723], ["Ga", 0.3333, 0.1667, 0.3723], ["Ga", 0.5, 0.5, 0.3723], ["Ga", 0.6667, 0.8333, 0.3723], ["Ga", 0.5, 0.0, 0.3723], ["Ga", 0.6667, 0.3333, 0.3723], ["Ga", 0.8333, 0.6667, 0.3723], ["Ga", 0.8333, 0.1667, 0.3723], ["N", 0.1667, 0.6667, 0.3588], ["N", 0.3333, 1.0, 0.3588], ["N", 0.1667, 0.1667, 0.3588], ["N", 0.3333, 0.5, 0.3588], ["N", 0.5, 0.8333, 0.3588], ["N", 0.5, 0.3333, 0.3588], ["N", 0.6667, 0.6667, 0.3588], ["N", 0.8333, 1.0, 0.3588], ["N", 0.6667, 0.1667, 0.3588], ["N", 0.8333, 0.5, 0.3588], ["N", 0.0, 0.8333, 0.3588], ["N", 1.0, 0.3333, 0.3588], ["H", 0.3333, 1.0, 0.3373], ["H", 0.1667, 0.1667, 0.3373], ["H", 0.3333, 0.5, 0.3373], ["H", 0.5, 0.8333, 0.3373], ["H", 0.6667, 0.6667, 0.3373], ["H", 0.6667, 0.1667, 0.3373], ["H", 0.8333, 0.5, 0.3373], ["H", 0.0, 0.8333, 0.3373], ["H", 1.0, 0.3333, 0.3373], ["Ga", 0.9945, 0.4938, 0.0019], ["Ga", 0.1652, 0.8322, 0.9991], ["Ga", 0.9917, 0.9924, 0.9992], ["Ga", 0.1653, 0.3343, 0.0001], ["Ga", 0.3382, 0.6669, 0.9994], ["Ga", 0.3308, 0.1613, 0.9993], ["Ga", 0.4948, 0.4928, 0.0007], ["Ga", 0.6649, 0.832, 0.9998], ["Ga", 0.4917, 0.9922, 0.9991], ["Ga", 0.6617, 0.3305, 0.0009], ["Ga", 0.8324, 0.6619, 0.0018], ["Ga", 0.8351, 0.163, 0.9998], ["N", 0.1661, 0.6641, 0.0115], ["N", 0.3293, 0.9966, 0.0139], ["N", 0.1626, 0.163, 0.0111], ["N", 0.3316, 0.498, 0.0142], ["N", 0.4994, 0.8322, 0.0143], ["N", 0.495, 0.3272, 0.0143], ["N", 0.6635, 0.6622, 0.0123], ["N", 0.8307, 0.9968, 0.0143], ["N", 0.6639, 0.162, 0.0112], ["N", 0.8286, 0.4946, 0.0151], ["N", 0.9988, 0.8299, 0.0141], ["N", 0.9985, 0.3296, 0.0146], ["Ga", 0.1674, 0.667, 0.054], ["Ga", 0.333, 0.9997, 0.0546], ["Ga", 0.1661, 0.166, 0.0538], ["Ga", 0.333, 0.5, 0.0549], ["Ga", 0.5001, 0.8334, 0.0547], ["Ga", 0.4992, 0.3324, 0.055], ["Ga", 0.6661, 0.6665, 0.0544], ["Ga", 0.8332, 0.9996, 0.0548], ["Ga", 0.6663, 0.1655, 0.0539], ["Ga", 0.8326, 0.4993, 0.0555], ["Ga", 0.0006, 0.8335, 0.0548], ["Ga", 0.9999, 0.3324, 0.0551], ["N", 0.0, 0.5, 0.0682], ["N", 0.1667, 0.8333, 0.0682], ["N", 0.0, 0.0, 0.0682], ["N", 0.1667, 0.3333, 0.0682], ["N", 0.3333, 0.6667, 0.0682], ["N", 0.3333, 0.1667, 0.0682], ["N", 0.5, 0.5, 0.0682], ["N", 0.6667, 0.8333, 0.0682], ["N", 0.5, 0.0, 0.0682], ["N", 0.6667, 0.3333, 0.0682], ["N", 0.8333, 0.6667, 0.0682], ["N", 0.8333, 0.1667, 0.0682], ["Ga", 0.0, 0.5, 0.1094], ["Ga", 0.1667, 0.8333, 0.1094], ["Ga", 0.0, 0.0, 0.1094], ["Ga", 0.1667, 0.3333, 0.1094], ["Ga", 0.3333, 0.6667, 0.1094], ["Ga", 0.3333, 0.1667, 0.1094], ["Ga", 0.5, 0.5, 0.1094], ["Ga", 0.6667, 0.8333, 0.1094], ["Ga", 0.5, 0.0, 0.1094], ["Ga", 0.6667, 0.3333, 0.1094], ["Ga", 0.8333, 0.6667, 0.1094], ["Ga", 0.8333, 0.1667, 0.1094], ["N", 0.1667, 0.6667, 0.1229], ["N", 0.3333, 1.0, 0.1229], ["N", 0.1667, 0.1667, 0.1229], ["N", 0.3333, 0.5, 0.1229], ["N", 0.5, 0.8333, 0.1229], ["N", 0.5, 0.3333, 0.1229], ["N", 0.6667, 0.6667, 0.1229], ["N", 0.8333, 1.0, 0.1229], ["N", 0.6667, 0.1667, 0.1229], ["N", 0.8333, 0.5, 0.1229], ["N", 0.0, 0.8333, 0.1229], ["N", 1.0, 0.3333, 0.1229], ["Ga", 0.1667, 0.6667, 0.1642], ["Ga", 0.3333, 1.0, 0.1642], ["Ga", 0.1667, 0.1667, 0.1642], ["Ga", 0.3333, 0.5, 0.1642], ["Ga", 0.5, 0.8333, 0.1642], ["Ga", 0.5, 0.3333, 0.1642], ["Ga", 0.6667, 0.6667, 0.1642], ["Ga", 0.8333, 1.0, 0.1642], ["Ga", 0.6667, 0.1667, 0.1642], ["Ga", 0.8333, 0.5, 0.1642], ["Ga", 0.0, 0.8333, 0.1642], ["Ga", 1.0, 0.3333, 0.1642], ["N", 0.0, 0.5, 0.1776], ["N", 0.1667, 0.8333, 0.1776], ["N", 0.0, 0.0, 0.1776], ["N", 0.1667, 0.3333, 0.1776], ["N", 0.3333, 0.6667, 0.1776], ["N", 0.3333, 0.1667, 0.1776], ["N", 0.5, 0.5, 0.1776], ["N", 0.6667, 0.8333, 0.1776], ["N", 0.5, 0.0, 0.1776], ["N", 0.6667, 0.3333, 0.1776], ["N", 0.8333, 0.6667, 0.1776], ["N", 0.8333, 0.1667, 0.1776], ["Ga", 0.0, 0.5, 0.2189], ["Ga", 0.1667, 0.8333, 0.2189], ["Ga", 0.0, 0.0, 0.2189], ["Ga", 0.1667, 0.3333, 0.2189], ["Ga", 0.3333, 0.6667, 0.2189], ["Ga", 0.3333, 0.1667, 0.2189], ["Ga", 0.5, 0.5, 0.2189], ["Ga", 0.6667, 0.8333, 0.2189], ["Ga", 0.5, 0.0, 0.2189], ["Ga", 0.6667, 0.3333, 0.2189], ["Ga", 0.8333, 0.6667, 0.2189], ["Ga", 0.8333, 0.1667, 0.2189], ["N", 0.1667, 0.6667, 0.2324], ["N", 0.3333, 1.0, 0.2324], ["N", 0.1667, 0.1667, 0.2324], ["N", 0.3333, 0.5, 0.2324], ["N", 0.5, 0.8333, 0.2324], ["N", 0.5, 0.3333, 0.2324], ["N", 0.6667, 0.6667, 0.2324], ["N", 0.8333, 1.0, 0.2324], ["N", 0.6667, 0.1667, 0.2324], ["N", 0.8333, 0.5, 0.2324], ["N", 0.0, 0.8333, 0.2324], ["N", 1.0, 0.3333, 0.2324], ["H", 0.3333, 1.0, 0.2538], ["H", 0.1667, 0.1667, 0.2538], ["H", 0.3333, 0.5, 0.2538], ["H", 0.5, 0.8333, 0.2538], ["H", 0.6667, 0.6667, 0.2538], ["H", 0.6667, 0.1667, 0.2538], ["H", 0.8333, 0.5, 0.2538], ["H", 0.0, 0.8333, 0.2538], ["H", 1.0, 0.3333, 0.2538], ["O", 0.6307, 0.6323, 0.8931], ["O", 0.6778, 0.0573, 0.717], ["O", 0.3186, 0.5806, 0.6717], ["O", 0.8744, 0.5262, 0.7619], ["Al", 0.7432, 0.9656, 0.8104], ["O", 0.5379, 0.3444, 0.6786], ["Si", 0.8495, 0.5506, 0.6397], ["O", 0.154, 0.86, 0.9602], ["O", 0.9332, 0.8315, 0.774], ["O", 0.7926, 0.6524, 0.6264], ["Al", 0.0202, 0.9722, 0.9017], ["O", 0.4306, 0.2949, 0.816], ["O", 0.3714, 0.7031, 0.7891], ["O", 0.8358, 0.5446, 0.6731], ["Al", 0.6346, 0.1165, 0.9087], ["Si", 0.5492, 0.5478, 0.7368], ["Al", 0.9008, 0.1833, 0.7667], ["O", 0.4573, 0.0744, 0.9149], ["Al", 0.3478, 0.1044, 0.8102], ["O", 0.4023, 0.9362, 0.624], ["O", 0.8652, 0.6479, 0.9633], ["O", 0.885, 0.1653, 0.9619], ["Al", 0.1164, 0.417, 0.7327], ["O", 0.633, 0.2869, 0.7757], ["O", 0.7813, 0.2752, 0.9175], ["Al", 0.7827, 0.2294, 0.7142], ["O", 0.0245, 0.1351, 0.7666], ["Al", 0.02, 0.9985, 0.7859], ["O", 0.1883, 0.9818, 0.9121], ["O", 0.8343, 0.1863, 0.6279], ["O", 0.5033, 0.6035, 0.7634], ["O", 0.3984, 0.7932, 0.9133], ["Al", 0.5081, 0.8467, 0.9428], ["O", 0.1676, 0.9514, 0.7293], ["O", 0.0395, 0.003, 0.6859], ["O", 0.9392, 0.0578, 0.9135], ["O", 0.8517, 0.5242, 0.9119], ["Si", 0.3047, 0.9814, 0.7466], ["O", 0.2381, 0.7953, 0.8731], ["O", 0.9753, 0.9847, 0.6295], ["O", 0.9412, 0.9376, 0.9621], ["Al", 0.3372, 0.5024, 0.9467], ["Si", 0.9032, 0.409, 0.8995], ["O", 0.7228, 0.3487, 0.825], ["O", 0.1076, 0.5186, 0.7645], ["Al", 0.7938, 0.6392, 0.8912], ["O", 0.1924, 0.2643, 0.8371], ["O", 0.5007, 0.5978, 0.7088], ["O", 0.4492, 0.445, 0.9628], ["O", 0.3785, 0.1652, 0.633], ["Al", 0.6109, 0.383, 0.8049], ["O", 0.6525, 0.3661, 0.962], ["Al", 0.8718, 0.4973, 0.8412], ["O", 0.7258, 0.3857, 0.6318], ["O", 0.6257, 0.7877, 0.807], ["O", 0.9425, 0.1392, 0.6728], ["O", 0.0406, 0.4249, 0.9148], ["Al", 0.1282, 0.1948, 0.6876], ["Si", 0.3861, 0.025, 0.6493], ["O", 0.4458, 0.8141, 0.6989], ["O", 0.9903, 0.5665, 0.812], ["O", 0.7424, 0.8057, 0.6655], ["O", 0.7143, 0.0858, 0.8319], ["Si", 0.4845, 0.6564, 0.7952], ["Al", 0.8211, 0.6608, 0.7718], ["Al", 0.4625, 0.1914, 0.887], ["Al", 0.4079, 0.3193, 0.6538], ["Al", 0.4552, 0.2458, 0.7103], ["O", 0.6939, 0.3292, 0.7162], ["O", 0.3662, 0.492, 0.9124], ["O", 0.271, 0.5909, 0.7271], ["Al", 0.9001, 0.9569, 0.6623], ["O", 0.4028, 0.513, 0.8135], ["O", 0.4969, 0.3771, 0.7364], ["O", 0.6851, 0.5508, 0.7937], ["O", 0.662, 0.9893, 0.9229], ["O", 0.4042, 0.6526, 0.8702], ["Al", 0.8173, 0.002, 0.9412], ["O", 0.4372, 0.9437, 0.962], ["O", 0.8944, 0.3163, 0.7889], ["O", 0.915, 0.4124, 0.8667], ["O", 0.301, 0.837, 0.7497], ["O", 0.7152, 0.5932, 0.739], ["O", 0.665, 0.8633, 0.962], ["Al", 0.9993, 0.3345, 0.9464], ["Al", 0.8204, 0.4813, 0.9482], ["Al", 0.6465, 0.6715, 0.6428], ["O", 0.5097, 0.4822, 0.6339], ["O", 0.24, 0.3173, 0.6555], ["O", 0.8373, 0.6143, 0.8581], ["Al", 0.1824, 0.988, 0.6941], ["O", 0.8071, 0.2776, 0.6776], ["Si", 0.465, 0.557, 0.8853], ["O", 0.4974, 0.9091, 0.8613], ["O", 0.3886, 0.668, 0.9619], ["O", 0.2351, 0.5026, 0.6194], ["O", 0.3414, 0.0747, 0.7738], ["Al", 0.2742, 0.6806, 0.7602], ["O", 0.4335, 0.4313, 0.8626], ["O", 0.2441, 0.9314, 0.6664], ["O", 0.1628, 0.3274, 0.7105], ["O", 0.1616, 0.0341, 0.811], ["O", 0.9176, 0.7915, 0.9122], ["O", 0.7356, 0.0678, 0.781], ["O", 0.5181, 0.0847, 0.6704], ["Si", 0.2154, 0.4537, 0.6522], ["Si", 0.9669, 0.4846, 0.7834], ["Si", 0.3906, 0.6529, 0.7016], ["O", 0.1674, 0.3811, 0.9616], ["Al", 0.7051, 0.2032, 0.8007], ["O", 0.5042, 0.3286, 0.9093], ["Al", 0.0801, 0.0827, 0.8375], ["O", 0.9402, 0.4409, 0.9647], ["O", 0.5572, 0.7257, 0.6196], ["O", 0.6086, 0.1704, 0.8731], ["Al", 0.5171, 0.9924, 0.7022], ["Si", 0.5696, 0.0587, 0.8468], ["O", 0.3608, 0.1574, 0.9604], ["O", 0.3427, 0.0933, 0.8601], ["O", 0.2916, 0.1806, 0.6921], ["O", 0.9206, 0.0119, 0.8173], ["Al", 0.2107, 0.938, 0.8758], ["Al", 0.4877, 0.3235, 0.9451], ["Si", 0.3546, 0.3769, 0.8329], ["Al", 0.6911, 0.4135, 0.7481], ["Si", 0.3756, 0.7789, 0.8799], ["Al", 0.7082, 0.3683, 0.677], ["O", 0.0517, 0.3963, 0.6576], ["O", 0.5017, 0.0871, 0.8184], ["O", 0.4321, 0.0772, 0.7222], ["O", 0.0658, 0.9732, 0.8662], ["Al", 0.9801, 0.8124, 0.9476], ["O", 0.9307, 0.2936, 0.7353], ["Al", 0.318, 0.9944, 0.9409], ["Si", 0.9071, 0.2472, 0.6571], ["O", 0.9966, 0.5924, 0.625]]}, "structure_after_r2scan": {"lattice_angstrom": [[9.567, 5.524, 0.0], [-9.567, 5.524, 0.0], [0.0, 0.0, 47.465]], "sites_fractional": [["Ga", 0.0053, 0.513, 0.5915], ["Ga", 0.1831, 0.8379, 0.5901], ["Ga", 0.9979, 0.001, 0.5939], ["Ga", 0.1759, 0.353, 0.5894], ["Ga", 0.3479, 0.6601, 0.5932], ["Ga", 0.3372, 0.1703, 0.5921], ["Ga", 0.5082, 0.5064, 0.5933], ["Ga", 0.6582, 0.8278, 0.5893], ["Ga", 0.487, 0.9947, 0.5896], ["Ga", 0.6745, 0.339, 0.5931], ["Ga", 0.8377, 0.6721, 0.588], ["Ga", 0.8332, 0.1683, 0.591], ["N", 0.1806, 0.6703, 0.5786], ["N", 0.3319, 0.0103, 0.575], ["N", 0.1689, 0.175, 0.5809], ["N", 0.3487, 0.5029, 0.5752], ["N", 0.4959, 0.8364, 0.5766], ["N", 0.5052, 0.3364, 0.5797], ["N", 0.6712, 0.6676, 0.5755], ["N", 0.83, 0.9988, 0.5783], ["N", 0.6613, 0.1652, 0.5794], ["N", 0.8354, 0.5021, 0.5761], ["N", 0.0114, 0.8386, 0.579], ["N", 0.0013, 0.3404, 0.5784], ["Ga", 0.169, 0.6669, 0.537], ["Ga", 0.333, 0.0016, 0.5351], ["Ga", 0.1673, 0.1676, 0.5377], ["Ga", 0.3364, 0.5014, 0.5354], ["Ga", 0.4987, 0.8331, 0.536], ["Ga", 0.5012, 0.3346, 0.5377], ["Ga", 0.666, 0.6657, 0.5356], ["Ga", 0.8327, 0.9994, 0.537], ["Ga", 0.6654, 0.1668, 0.5372], ["Ga", 0.8331, 0.4996, 0.536], ["Ga", 0.002, 0.8346, 0.537], ["Ga", 0.9999, 0.3347, 0.5367], ["N", 0.0, 0.5, 0.5229], ["N", 0.1667, 0.8333, 0.5229], ["N", 0.0, 0.0, 0.5229], ["N", 0.1667, 0.3333, 0.5229], ["N", 0.3333, 0.6667, 0.5229], ["N", 0.3333, 0.1667, 0.5229], ["N", 0.5, 0.5, 0.5229], ["N", 0.6667, 0.8333, 0.5229], ["N", 0.5, 0.0, 0.5229], ["N", 0.6667, 0.3333, 0.5229], ["N", 0.8333, 0.6667, 0.5229], ["N", 0.8333, 0.1667, 0.5229], ["Ga", 0.0, 0.5, 0.4817], ["Ga", 0.1667, 0.8333, 0.4817], ["Ga", 0.0, 0.0, 0.4817], ["Ga", 0.1667, 0.3333, 0.4817], ["Ga", 0.3333, 0.6667, 0.4817], ["Ga", 0.3333, 0.1667, 0.4817], ["Ga", 0.5, 0.5, 0.4817], ["Ga", 0.6667, 0.8333, 0.4817], ["Ga", 0.5, 0.0, 0.4817], ["Ga", 0.6667, 0.3333, 0.4817], ["Ga", 0.8333, 0.6667, 0.4817], ["Ga", 0.8333, 0.1667, 0.4817], ["N", 0.1667, 0.6667, 0.4682], ["N", 0.3333, 1.0, 0.4682], ["N", 0.1667, 0.1667, 0.4682], ["N", 0.3333, 0.5, 0.4682], ["N", 0.5, 0.8333, 0.4682], ["N", 0.5, 0.3333, 0.4682], ["N", 0.6667, 0.6667, 0.4682], ["N", 0.8333, 1.0, 0.4682], ["N", 0.6667, 0.1667, 0.4682], ["N", 0.8333, 0.5, 0.4682], ["N", 0.0, 0.8333, 0.4682], ["N", 1.0, 0.3333, 0.4682], ["Ga", 0.1667, 0.6667, 0.427], ["Ga", 0.3333, 1.0, 0.427], ["Ga", 0.1667, 0.1667, 0.427], ["Ga", 0.3333, 0.5, 0.427], ["Ga", 0.5, 0.8333, 0.427], ["Ga", 0.5, 0.3333, 0.427], ["Ga", 0.6667, 0.6667, 0.427], ["Ga", 0.8333, 1.0, 0.427], ["Ga", 0.6667, 0.1667, 0.427], ["Ga", 0.8333, 0.5, 0.427], ["Ga", 0.0, 0.8333, 0.427], ["Ga", 1.0, 0.3333, 0.427], ["N", 0.0, 0.5, 0.4135], ["N", 0.1667, 0.8333, 0.4135], ["N", 0.0, 0.0, 0.4135], ["N", 0.1667, 0.3333, 0.4135], ["N", 0.3333, 0.6667, 0.4135], ["N", 0.3333, 0.1667, 0.4135], ["N", 0.5, 0.5, 0.4135], ["N", 0.6667, 0.8333, 0.4135], ["N", 0.5, 0.0, 0.4135], ["N", 0.6667, 0.3333, 0.4135], ["N", 0.8333, 0.6667, 0.4135], ["N", 0.8333, 0.1667, 0.4135], ["Ga", 0.0, 0.5, 0.3723], ["Ga", 0.1667, 0.8333, 0.3723], ["Ga", 0.0, 0.0, 0.3723], ["Ga", 0.1667, 0.3333, 0.3723], ["Ga", 0.3333, 0.6667, 0.3723], ["Ga", 0.3333, 0.1667, 0.3723], ["Ga", 0.5, 0.5, 0.3723], ["Ga", 0.6667, 0.8333, 0.3723], ["Ga", 0.5, 0.0, 0.3723], ["Ga", 0.6667, 0.3333, 0.3723], ["Ga", 0.8333, 0.6667, 0.3723], ["Ga", 0.8333, 0.1667, 0.3723], ["N", 0.1667, 0.6667, 0.3588], ["N", 0.3333, 1.0, 0.3588], ["N", 0.1667, 0.1667, 0.3588], ["N", 0.3333, 0.5, 0.3588], ["N", 0.5, 0.8333, 0.3588], ["N", 0.5, 0.3333, 0.3588], ["N", 0.6667, 0.6667, 0.3588], ["N", 0.8333, 1.0, 0.3588], ["N", 0.6667, 0.1667, 0.3588], ["N", 0.8333, 0.5, 0.3588], ["N", 0.0, 0.8333, 0.3588], ["N", 1.0, 0.3333, 0.3588], ["H", 0.3333, 1.0, 0.3373], ["H", 0.1667, 0.1667, 0.3373], ["H", 0.3333, 0.5, 0.3373], ["H", 0.5, 0.8333, 0.3373], ["H", 0.6667, 0.6667, 0.3373], ["H", 0.6667, 0.1667, 0.3373], ["H", 0.8333, 0.5, 0.3373], ["H", 0.0, 0.8333, 0.3373], ["H", 1.0, 0.3333, 0.3373], ["Ga", 0.9941, 0.4942, 0.002], ["Ga", 0.165, 0.8329, 0.9994], ["Ga", 0.9915, 0.9926, 0.9992], ["Ga", 0.1648, 0.3349, 1.0], ["Ga", 0.3383, 0.6671, 0.9995], ["Ga", 0.3309, 0.162, 0.9995], ["Ga", 0.494, 0.4931, 0.0007], ["Ga", 0.6647, 0.8328, 0.9999], ["Ga", 0.4913, 0.9924, 0.9994], ["Ga", 0.6616, 0.3315, 0.001], ["Ga", 0.8325, 0.6628, 0.0018], ["Ga", 0.8351, 0.1636, 0.9999], ["N", 0.1661, 0.6645, 0.0116], ["N", 0.3292, 0.9973, 0.0141], ["N", 0.1625, 0.1636, 0.0112], ["N", 0.3312, 0.4982, 0.0143], ["N", 0.4992, 0.8325, 0.0145], ["N", 0.495, 0.328, 0.0144], ["N", 0.6632, 0.6627, 0.0123], ["N", 0.831, 0.9975, 0.0144], ["N", 0.6639, 0.1628, 0.0113], ["N", 0.8284, 0.4955, 0.0151], ["N", 0.9986, 0.8305, 0.0142], ["N", 0.9984, 0.3302, 0.0146], ["Ga", 0.1674, 0.6671, 0.0539], ["Ga", 0.3329, 0.9998, 0.0547], ["Ga", 0.166, 0.1662, 0.0537], ["Ga", 0.3329, 0.5, 0.0548], ["Ga", 0.5, 0.8334, 0.0548], ["Ga", 0.4991, 0.3325, 0.055], ["Ga", 0.666, 0.6665, 0.0542], ["Ga", 0.8332, 0.9997, 0.0548], ["Ga", 0.6663, 0.1657, 0.0538], ["Ga", 0.8325, 0.4994, 0.0555], ["Ga", 0.0004, 0.8336, 0.0548], ["Ga", 0.9999, 0.3325, 0.0551], ["N", 0.0, 0.5, 0.0682], ["N", 0.1667, 0.8333, 0.0682], ["N", 0.0, 0.0, 0.0682], ["N", 0.1667, 0.3333, 0.0682], ["N", 0.3333, 0.6667, 0.0682], ["N", 0.3333, 0.1667, 0.0682], ["N", 0.5, 0.5, 0.0682], ["N", 0.6667, 0.8333, 0.0682], ["N", 0.5, 0.0, 0.0682], ["N", 0.6667, 0.3333, 0.0682], ["N", 0.8333, 0.6667, 0.0682], ["N", 0.8333, 0.1667, 0.0682], ["Ga", 0.0, 0.5, 0.1094], ["Ga", 0.1667, 0.8333, 0.1094], ["Ga", 0.0, 0.0, 0.1094], ["Ga", 0.1667, 0.3333, 0.1094], ["Ga", 0.3333, 0.6667, 0.1094], ["Ga", 0.3333, 0.1667, 0.1094], ["Ga", 0.5, 0.5, 0.1094], ["Ga", 0.6667, 0.8333, 0.1094], ["Ga", 0.5, 0.0, 0.1094], ["Ga", 0.6667, 0.3333, 0.1094], ["Ga", 0.8333, 0.6667, 0.1094], ["Ga", 0.8333, 0.1667, 0.1094], ["N", 0.1667, 0.6667, 0.1229], ["N", 0.3333, 1.0, 0.1229], ["N", 0.1667, 0.1667, 0.1229], ["N", 0.3333, 0.5, 0.1229], ["N", 0.5, 0.8333, 0.1229], ["N", 0.5, 0.3333, 0.1229], ["N", 0.6667, 0.6667, 0.1229], ["N", 0.8333, 1.0, 0.1229], ["N", 0.6667, 0.1667, 0.1229], ["N", 0.8333, 0.5, 0.1229], ["N", 0.0, 0.8333, 0.1229], ["N", 1.0, 0.3333, 0.1229], ["Ga", 0.1667, 0.6667, 0.1642], ["Ga", 0.3333, 1.0, 0.1642], ["Ga", 0.1667, 0.1667, 0.1642], ["Ga", 0.3333, 0.5, 0.1642], ["Ga", 0.5, 0.8333, 0.1642], ["Ga", 0.5, 0.3333, 0.1642], ["Ga", 0.6667, 0.6667, 0.1642], ["Ga", 0.8333, 1.0, 0.1642], ["Ga", 0.6667, 0.1667, 0.1642], ["Ga", 0.8333, 0.5, 0.1642], ["Ga", 0.0, 0.8333, 0.1642], ["Ga", 1.0, 0.3333, 0.1642], ["N", 0.0, 0.5, 0.1776], ["N", 0.1667, 0.8333, 0.1776], ["N", 0.0, 0.0, 0.1776], ["N", 0.1667, 0.3333, 0.1776], ["N", 0.3333, 0.6667, 0.1776], ["N", 0.3333, 0.1667, 0.1776], ["N", 0.5, 0.5, 0.1776], ["N", 0.6667, 0.8333, 0.1776], ["N", 0.5, 0.0, 0.1776], ["N", 0.6667, 0.3333, 0.1776], ["N", 0.8333, 0.6667, 0.1776], ["N", 0.8333, 0.1667, 0.1776], ["Ga", 0.0, 0.5, 0.2189], ["Ga", 0.1667, 0.8333, 0.2189], ["Ga", 0.0, 0.0, 0.2189], ["Ga", 0.1667, 0.3333, 0.2189], ["Ga", 0.3333, 0.6667, 0.2189], ["Ga", 0.3333, 0.1667, 0.2189], ["Ga", 0.5, 0.5, 0.2189], ["Ga", 0.6667, 0.8333, 0.2189], ["Ga", 0.5, 0.0, 0.2189], ["Ga", 0.6667, 0.3333, 0.2189], ["Ga", 0.8333, 0.6667, 0.2189], ["Ga", 0.8333, 0.1667, 0.2189], ["N", 0.1667, 0.6667, 0.2324], ["N", 0.3333, 1.0, 0.2324], ["N", 0.1667, 0.1667, 0.2324], ["N", 0.3333, 0.5, 0.2324], ["N", 0.5, 0.8333, 0.2324], ["N", 0.5, 0.3333, 0.2324], ["N", 0.6667, 0.6667, 0.2324], ["N", 0.8333, 1.0, 0.2324], ["N", 0.6667, 0.1667, 0.2324], ["N", 0.8333, 0.5, 0.2324], ["N", 0.0, 0.8333, 0.2324], ["N", 1.0, 0.3333, 0.2324], ["H", 0.3333, 1.0, 0.2538], ["H", 0.1667, 0.1667, 0.2538], ["H", 0.3333, 0.5, 0.2538], ["H", 0.5, 0.8333, 0.2538], ["H", 0.6667, 0.6667, 0.2538], ["H", 0.6667, 0.1667, 0.2538], ["H", 0.8333, 0.5, 0.2538], ["H", 0.0, 0.8333, 0.2538], ["H", 1.0, 0.3333, 0.2538], ["O", 0.6305, 0.6354, 0.8936], ["O", 0.6714, 0.0537, 0.7165], ["O", 0.3142, 0.5732, 0.6723], ["O", 0.8779, 0.5244, 0.7622], ["Al", 0.7445, 0.9633, 0.8116], ["O", 0.5323, 0.3296, 0.6799], ["Si", 0.8426, 0.5458, 0.6397], ["O", 0.1546, 0.861, 0.9606], ["O", 0.9321, 0.8272, 0.7756], ["O", 0.7862, 0.6487, 0.6266], ["Al", 0.02, 0.9741, 0.9021], ["O", 0.4315, 0.2911, 0.8166], ["O", 0.372, 0.7018, 0.79], ["O", 0.8313, 0.5456, 0.6732], ["Al", 0.637, 0.1192, 0.9093], ["Si", 0.5532, 0.5488, 0.737], ["Al", 0.9038, 0.1813, 0.7682], ["O", 0.4599, 0.0775, 0.9158], ["Al", 0.3485, 0.1008, 0.8105], ["O", 0.3546, 0.9123, 0.6215], ["O", 0.8657, 0.6496, 0.9634], ["O", 0.884, 0.1663, 0.962], ["Al", 0.1139, 0.4125, 0.7337], ["O", 0.6341, 0.2766, 0.7769], ["O", 0.7862, 0.2773, 0.918], ["Al", 0.7792, 0.2255, 0.7158], ["O", 0.027, 0.1325, 0.7676], ["Al", 0.0202, 0.9951, 0.787], ["O", 0.1874, 0.9812, 0.9129], ["O", 0.8291, 0.1851, 0.6286], ["O", 0.5101, 0.612, 0.7628], ["O", 0.3956, 0.7907, 0.9141], ["Al", 0.5081, 0.8476, 0.943], ["O", 0.1649, 0.945, 0.7311], ["O", 0.0277, 0.9968, 0.6881], ["O", 0.9395, 0.0604, 0.9137], ["O", 0.8506, 0.5254, 0.912], ["Si", 0.3062, 0.9761, 0.747], ["O", 0.2381, 0.7962, 0.8735], ["O", 0.9739, 0.9837, 0.6306], ["O", 0.9417, 0.9384, 0.9621], ["Al", 0.3357, 0.503, 0.9466], ["Si", 0.9061, 0.413, 0.8999], ["O", 0.7251, 0.3481, 0.826], ["O", 0.1091, 0.5156, 0.7653], ["Al", 0.7926, 0.6404, 0.8911], ["O", 0.195, 0.2656, 0.8374], ["O", 0.4987, 0.5892, 0.7084], ["O", 0.4471, 0.4448, 0.9629], ["O", 0.369, 0.1559, 0.6334], ["Al", 0.6099, 0.3741, 0.8054], ["O", 0.652, 0.3681, 0.9622], ["Al", 0.8733, 0.4984, 0.8417], ["O", 0.7218, 0.3835, 0.6313], ["O", 0.628, 0.785, 0.808], ["O", 0.9352, 0.1349, 0.6733], ["O", 0.0441, 0.4324, 0.9155], ["Al", 0.1199, 0.1889, 0.6883], ["Si", 0.3627, 0.0074, 0.649], ["O", 0.4443, 0.8058, 0.6994], ["O", 0.9918, 0.5667, 0.8127], ["O", 0.734, 0.8019, 0.6653], ["O", 0.715, 0.084, 0.833], ["Si", 0.4869, 0.6567, 0.7952], ["Al", 0.8241, 0.6582, 0.7703], ["Al", 0.4647, 0.1933, 0.8877], ["Al", 0.4039, 0.3112, 0.6547], ["Al", 0.4441, 0.2404, 0.712], ["O", 0.7002, 0.3333, 0.7187], ["O", 0.365, 0.4908, 0.9123], ["O", 0.2713, 0.5838, 0.7278], ["Al", 0.8935, 0.9527, 0.6631], ["O", 0.4071, 0.5098, 0.8124], ["O", 0.4968, 0.3761, 0.7378], ["O", 0.6792, 0.5314, 0.789], ["O", 0.6618, 0.9899, 0.923], ["O", 0.4036, 0.6532, 0.8704], ["Al", 0.8173, 0.0033, 0.9413], ["O", 0.4377, 0.9445, 0.9623], ["O", 0.8981, 0.3151, 0.7903], ["O", 0.919, 0.4155, 0.8671], ["O", 0.3054, 0.8328, 0.7491], ["O", 0.7193, 0.5952, 0.7377], ["O", 0.6654, 0.8651, 0.9623], ["Al", 0.9972, 0.3357, 0.9463], ["Al", 0.8196, 0.4831, 0.9483], ["Al", 0.6389, 0.6653, 0.643], ["O", 0.5045, 0.4753, 0.635], ["O", 0.2348, 0.3096, 0.6564], ["O", 0.8337, 0.6128, 0.8581], ["Al", 0.1706, 0.9808, 0.696], ["O", 0.801, 0.2759, 0.6789], ["Si", 0.4648, 0.5581, 0.8853], ["O", 0.5, 0.9111, 0.8631], ["O", 0.3895, 0.6684, 0.9622], ["O", 0.2304, 0.4937, 0.6202], ["O", 0.345, 0.0688, 0.7743], ["Al", 0.2765, 0.6767, 0.7605], ["O", 0.4372, 0.4349, 0.8623], ["O", 0.2238, 0.9225, 0.6673], ["O", 0.1564, 0.3225, 0.711], ["O", 0.1633, 0.0333, 0.8116], ["O", 0.9166, 0.7927, 0.9123], ["O", 0.7385, 0.0654, 0.7822], ["O", 0.4994, 0.0529, 0.6677], ["Si", 0.2098, 0.4456, 0.653], ["Si", 0.9689, 0.4834, 0.7843], ["Si", 0.3882, 0.6448, 0.702], ["O", 0.1659, 0.382, 0.9616], ["Al", 0.7094, 0.2009, 0.8019], ["O", 0.5066, 0.3318, 0.9096], ["Al", 0.0834, 0.084, 0.8381], ["O", 0.9378, 0.441, 0.965], ["O", 0.5489, 0.7171, 0.6192], ["O", 0.6113, 0.173, 0.8739], ["Al", 0.5115, 0.9837, 0.7011], ["Si", 0.5708, 0.0589, 0.848], ["O", 0.3612, 0.1583, 0.9607], ["O", 0.3441, 0.0943, 0.8615], ["O", 0.2822, 0.1739, 0.6936], ["O", 0.9224, 0.0111, 0.8184], ["Al", 0.2113, 0.939, 0.8765], ["Al", 0.4871, 0.3244, 0.9453], ["Si", 0.3574, 0.3765, 0.8328], ["Al", 0.6882, 0.4115, 0.751], ["Si", 0.3748, 0.7789, 0.8807], ["Al", 0.7098, 0.3743, 0.6811], ["O", 0.0468, 0.3915, 0.6586], ["O", 0.5013, 0.085, 0.8198], ["O", 0.429, 0.0734, 0.7216], ["O", 0.0677, 0.9747, 0.8668], ["Al", 0.9816, 0.8137, 0.9475], ["O", 0.9285, 0.2873, 0.7367], ["Al", 0.3187, 0.9952, 0.9413], ["Si", 0.9001, 0.2443, 0.658], ["O", 0.9915, 0.5895, 0.6255]]}, "definitions": "The barrier for holes is the channel's valence edge less the insulator's, and that for electrons is the insulator's conduction edge less the channel's. By our own rule, the glass's valence edge passes over one filled level for every 20 anions, which in oxides usually puts it 0.2 to 0.7 eV under the highest, and with nitrogen can put it further. Its conduction edge passes over up to as many empty levels that are spread over fewer than ten atoms.", "run_times": ["r²SCAN and HSE06 on the channel's crystal (4 atoms): 11 s on 16 vCPUs (Intel Xeon).", "melt, quench and vibrations of the glass with PET-MAD, 6 runs (122 atoms): 1,939 to 2,261 s each on 4 vCPUs (AMD EPYC, Intel Xeon).", "r²SCAN relaxation of the glass in the DFT code, 6 runs (122 atoms): 97 to 336 s each on 16 vCPUs (AMD EPYC, Intel Xeon).", "levels of the glass in the DFT code, once with HSE06 and twice with dielectric-dependent PBE0, 6 runs (122 atoms): 254 to 381 s each on 16 vCPUs (Intel Xeon).", "melt and quench of the insulator on the channel with PET-MAD, 10 runs (304 atoms): 1,506 to 1,748 s each on 16 vCPUs (AMD EPYC).", "r²SCAN relaxation of the stack in the DFT code, 10 runs (394 atoms): 277 to 868 s each on 16 vCPUs (AMD EPYC, Intel Xeon)."]}